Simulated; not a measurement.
{"formula": "Sr3WO6", "space_group": "C2/m", "property": "surface energy and band edges", "of": {"face": "(1 1 0)", "termination": "half a plane of Sr, with O at 1.00 Å beneath it as cut"}, "method": {"name": "r²SCAN on a slab, with HSE06 for the band edges that are marked so", "program": "dft", "known_error": "In our tests on ten faces, ionisation energies were on average 0.4 eV off in HSE06 and 0.8 in r²SCAN, and up to 1.1 and 1.7 too low (MgO), and seven faces' affinities 0.3 and 0.4 eV off on average, and up to 0.9 and 1.2; the surface energy is untested."}, "notes": ["The band edges are the crystal's own, and leave out the face's states in the gap.", "The cut leaves half of one plane on each side, and a face that ends in a whole plane can have very different values.", "The cut breaks 22.8 Sr–O (2.41 to 3.06 Å) bonds per nm², for the two new faces together.", "The slab is bare and stoichiometric. A learned potential (PET-OMat) chose its cut and starting positions, from which r²SCAN relaxed it, with its middle held. A reconstruction may have been missed.", "The values leave out spin–orbit coupling.", "The remaining notes are on the crystal's structure and ground state.", "In a wide-gap oxide of Ti, V, Nb, Ta, Mo or W, the gap in r²SCAN is typically 0 to 15% below the measured edge of absorption, by our tests."], "caution": "Some of these results are doubtful; see the notes after them.", "values": {"surface_energy_J_per_m2": 0.96, "ionisation_energy_eV": 3.72, "electron_affinity_eV": 0.33, "ionisation_energy_hse06_eV": 4.42, "electron_affinity_hse06_eV": -0.01, "gap_at_face_eV": 3.01, "empty_surface_states_below_conduction_bottom_eV": 0.37, "tensile_surface_stress_averaged_over_directions_N_per_m": 1.0, "outer_atoms_move_out_from_slab_middle_A": {"Sr": -0.35}}, "structure": {"cell": {"a": 10.099, "b": 5.902, "c": 5.984, "beta": 123.55}, "sites": [["Sr", "2a", 0, 0, 0], ["Sr", "4i", 0.2445, 0, 0.7233], ["W", "2d", 0, 0.5, 0.5], ["O", "4i", 0.2878, 0, 0.1789], ["O", "8j", 0.0637, 0.2712, 0.3479]], "relaxed_in": "r²SCAN", "starting_structure": "a calculated one from the Alexandria database", "slab": {"atoms": 100, "thickness_A": 24.2, "surface_cell": {"a": 5.85, "b": 10.52, "gamma": 90.7}}}, "ground_state": {"method": "r²SCAN", "program": "dft", "energy_above_hull_meV_per_atom": 25, "magnetic_order": "none"}, "notes_on_the_results": {"notes": ["The lowest of the face's empty states lies only 0.71 eV under the vacuum level, and so may reach well outside the face.", "The surface stress isn't converged with thickness: a thinner slab gives 1.3 N/m.", "The remaining notes are on the crystal's structure and ground state.", "The crystal lies 25 meV per atom above another structure of this formula, one from the Materials Project in space group P1."]}, "run_times": {"this_property": ["The learned potential PET-OMat, first guess at the structure, which DFT may not use (10 atoms): 6 s on 4 vCPUs (Intel Xeon).", "The learned potential PET-OMat, screening and relaxations of candidate slabs, 3 runs (at most 128 atoms): from 3.8 min (1 face) to 19 min (13 faces) on 16 vCPUs (AMD EPYC), summing to 27 min.", "r²SCAN relaxation in a fixed cell, 6 runs (6 k-points, cell with vacuum): from 25 s (40 atoms, 10 steps) to 1.7 min (100 atoms, 9 steps) on 16 vCPUs (AMD EPYC), summing to 5.4 min.", "r²SCAN single point, 11 runs: from 15 s (40 atoms, 6 k-points, cell with vacuum) to 6.7 min (100 atoms, 60 k-points, cell with vacuum) on 16 vCPUs (AMD EPYC), summing to 13 min.", "r²SCAN single point, 3 runs: from 8 s (10 atoms, 96 k-points) to 15 s (20 atoms, 40 k-points) on 4 vCPUs (AMD EPYC), summing to 34 s.", "r²SCAN single point with band energies, 3 runs (cell with vacuum): from 75 s (60 atoms, 12 k-points, bands at 29 k-points) to 2.6 min (100 atoms, 8 k-points, bands at 22 k-points) on 16 vCPUs (AMD EPYC), summing to 5.5 min.", "r²SCAN single point with band energies, 2 runs (10 atoms, 48 k-points, bands at 1 k-point): 6 s each on 4 vCPUs (AMD EPYC).", "HSE06 single point with band energies (10 atoms, 48 k-points, bands at 4 k-points): 11 s on 16 vCPUs (AMD EPYC).", "HSE06 single point, 2 runs (6 k-points, cell with vacuum): 60 s (40 atoms) and 2.3 min (60 atoms) on 16 vCPUs (AMD EPYC).", "Together these used 15 vCPU-hours.", "These runs were for 3 cuts of its faces together."]}}